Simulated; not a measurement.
{"formula": "SnTe", "space_group": "Fm-3m", "property": "band gap", "method": {"name": "HSE06, without phonons or spin–orbit coupling, but for the values that name the coupling", "program": "dft"}, "notes": ["The change that spin–orbit coupling makes to the gap is from HSE06 made self-consistent with it.", "The gap with the coupling is the one to compare with measurement.", "In our tests on 16 gaps under 4 eV, HSE06 with the coupling was 0.2 eV narrower than measured on average, and it can be 1 eV narrower in an ionic crystal.", "The remaining notes are on the crystal's structure and ground state.", "The ground state's two gaps alone don't show whether spin–orbit coupling has inverted the bands."], "caution": "Some of these results are doubtful; see the notes after them.", "structure": {"cell": {"a": 6.33}, "sites": [["Sn", "4a", 0, 0, 0], ["Te", "4b", 0.5, 0.5, 0.5]], "relaxed_in": "r²SCAN+rVV10", "starting_structure": "a measured one from the Crystallography Open Database"}, "values": {"band_gap_eV": 0.17, "gap_type": "direct", "valence_top_at": "L", "conduction_bottom_at": "L", "least_direct_gap_eV": 0.17, "band_gap_with_spin_orbit_eV": 0.07, "least_direct_gap_with_spin_orbit_eV": 0.07}, "measured": ["The measured band gap is about 0.18 eV, at 300 K, taken here to be of the form with space group Fm-3m (quoted by Nan et al., ACS Applied Materials & Interfaces, 2023).", "A measured gap includes the effects of vibrations and of spin–orbit coupling, which usually narrow it, and an optical one is lower again by the exciton's binding. Where the gap is indirect, a value that isn't said to be direct or indirect may be the lowest direct gap.", "Measured: band gap 0.3 eV (rock-salt, 0 K, direct).", "Measured: band gap 0.3 eV (NaCl type).", "Measured: band gap 0.18 eV (NaCl type, 300 K).", "Measured: band gap 0.18 eV (NaCl type, at L).", "Measured: band gap 0.18 eV (rock salt)."], "ground_state": {"method": "r²SCAN+rVV10", "program": "dft", "energy_above_hull_meV_per_atom": 0, "band_gap_eV": 0.0, "band_gap_with_spin_orbit_eV": 0.16, "magnetic_order": "none"}, "notes_on_the_results": {"notes": ["In so narrow a gap the coupling may have inverted the bands, which this calculation doesn't check.", "The remaining notes are on the crystal's structure and ground state.", "The ground state's bands, in r²SCAN+rVV10, touch or overlap only slightly, and that functional can close a real gap."], "on_the_method": {"known_error": "In our tests on 27 semiconductors to which it gave under 1 eV, HSE06 missed the measured gap by 0.2 eV on average."}}, "run_times": {"this_property": ["HSE06 single point with band energies, 4 runs (2 atoms, 6×6×6 k-mesh): from 7 s (bands at 1 k-point) to 24 s (bands at 3 k-points) on 16 vCPUs (Intel Xeon), summing to 50 s.", "HSE06+SOC single point with band energies, 5 runs (2 atoms, 6×6×6 k-mesh): from 25 s (bands at 1 k-point) to 3.4 min (bands at 7 k-points) on 16 vCPUs, summing to 10 min.", "Together these used 3.0 vCPU-hours."]}}